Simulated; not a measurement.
{"formula": "KTl2TiBr6", "space_group": "P-1", "property": "band gap", "method": {"name": "HSE06, without phonons or spin–orbit coupling, but for the values that name the coupling", "program": "dft", "known_error": "In our tests on 44 magnetic insulators of 3d metals, HSE06 missed the measured gap, mostly an edge of absorption, by 0.7 eV on average, and was usually too wide."}, "notes": ["The least direct gap is taken within one spin.", "HSE06 can hold up moments and open a false gap in a compound that is really a metal, as many with one d electron or a mixed valence are.", "That is with the moments along c, and is only an estimate, since a magnet's band edges may be other states in the two methods.", "Coordinates of k are in the reciprocal axes of the conventional cell.", "The remaining notes are on the crystal's structure and ground state.", "r²SCAN+U+rVV10 can choose the wrong magnetic order, or give one to a crystal that really has none.", "A U can give moments to a compound with one d electron that really has none, as it does the metal SrVO₃, and VO₂, whose ions really pair.", "With a U, an order of the d orbitals can distort a crystal far more than it really does."], "caution": "The crystal's structure or ground state is in some doubt; see the notes after the results.", "values": {"band_gap_eV": 2.36, "gap_type": "indirect", "valence_top_at": "zone-boundary point k = (0.5, 0.5, 0.5)", "conduction_bottom_at": "Γ", "least_direct_gap_eV": 2.6, "least_direct_gap_at": "zone-boundary point k = (0.5, 0.5, 0.5)", "band_gap_with_spin_orbit_eV": 2.35, "sizes_of_the_largest_moments_within_atomic_spheres_μB": {"Ti": 0.87}}, "structure": {"cell": {"a": 7.365, "b": 7.457, "c": 7.489, "alpha": 66.48, "beta": 66.64, "gamma": 66.59}, "sites": [["K", "1a", 0, 0, 0], ["Tl", "2i", 0.2643, 0.2561, 0.2677], ["Ti", "1h", 0.5, 0.5, 0.5], ["Br", "2i", 0.1779, 0.3682, 0.6893], ["Br", "2i", 0.3014, 0.8205, 0.6336], ["Br", "2i", 0.3719, 0.6944, 0.1796]], "relaxed_in": "r²SCAN+U+rVV10 (U = 1.4 eV on Ti)", "starting_structure": "a calculated one from the Alexandria database"}, "ground_state": {"method": "r²SCAN+U+rVV10", "program": "dft", "energy_above_hull_meV_per_atom": 19, "band_gap_eV": 1.51, "band_gap_with_spin_orbit_eV": 1.49, "magnetic_order": "ferromagnetic", "kind_of_order_is_decided_in_this_method": false}, "notes_on_the_results": {"notes": ["Both edges belong to the majority spin.", "The gap with spin–orbit coupling is HSE06's, less the 0.01 eV that the coupling takes from the gap in r²SCAN+U+rVV10 on this structure.", "The remaining notes are on the crystal's structure and ground state.", "The crystal's relaxation began in space group R3 with 10 atoms in the primitive cell, and didn't keep that symmetry.", "The magnetic order is undecided, since the lowest states are too close to rank with confidence. The spins lie 7.4 Å or more apart and hardly couple, so they would be paramagnetic at all but the lowest temperatures.", "The gap depends on the order: in r²SCAN+U+rVV10 and on the same k-points, another state, with opposed spins and no net moment, has a gap that is 0.21 eV wider."]}, "run_times": {"this_property": ["HSE06 single point with band energies (10 atoms, 3×3×3 k-mesh, bands at 7 k-points, spin-polarised): 30 s on 16 vCPUs (AMD EPYC)."]}}